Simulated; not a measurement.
{"formula": "CeSCl", "space_group": "Pbca", "property": "effective masses", "method": {"name": "r²SCAN+rVV10 without spin–orbit coupling or phonons, as the bare bands' conductivity masses, averaged over each edge's carriers at 300 K", "program": "The DFT code and BoltzTraP2 26.3.1"}, "notes": ["A carrier's mass is the harmonic mean over directions.", "The distance to the next band is the least at one k-point, among the states within 0.1 eV of the edge.", "A density-of-states mass is that of one band with both spins which would hold as many carriers.", "The moments are held in their order, which a real crystal may have lost at 300 K. Another order, even of nearly the same energy, can halve or double a heavy mass.", "Values are capped at 50 mₑ. A heavier mass is only rough, and the interpolation's noise can make it far too light.", "Coordinates of k are in the reciprocal axes of the conventional cell.", "The remaining notes are on the crystal's structure and ground state.", "r²SCAN leaves the 4f electron of trivalent Ce at the Fermi level, which can make an insulator a metal. A partly filled 4f shell has several states in r²SCAN, and a calculation can end in one that is up to 0.1 eV per atom above the lowest.", "Beside the open 4f shell of trivalent Ce, Eu or Yb, the gap in r²SCAN+rVV10 usually opens at the 4f levels, and was 4 to 8 times too narrow in our tests on five oxides.", "r²SCAN+rVV10 can choose the wrong magnetic order, or give one to a crystal that really has none."], "caution": "Some of these results are doubtful; see the notes after them.", "values": {"electron_mass_mₑ": 47, "electron_masses_by_direction_mₑ": {"along a": 26, "along c": "over 50", "along b": "over 50"}, "electron_density_of_states_mass_mₑ": 22, "effective_density_of_conduction_states_at_300_K_per_cm3": 2.6e+21, "conduction_bottom_at": "zone-boundary point k = (0, 0.5, 0)", "distance_to_the_next_conduction_band_of_its_spin_eV": 0.0, "distance_to_the_conduction_bottom_of_the_other_spin_eV": 0.6, "hole_mass_mₑ": 8.2, "hole_masses_by_direction_mₑ": {"along a": 4.3, "along c": 12, "along b": 20}, "hole_density_of_states_mass_mₑ": 3.9, "effective_density_of_valence_states_at_300_K_per_cm3": 2e+20, "valence_top_at": "Γ", "distance_to_the_next_valence_band_of_its_spin_eV": 0.0, "distance_to_the_valence_top_of_the_other_spin_eV": 1.59}, "structure": {"cell": {"a": 6.849, "b": 13.474, "c": 6.967}, "sites": [["Ce", "8c", 0.2412, 0.0994, 0.0359], ["S", "8c", 0.0008, 0.0253, 0.7426], ["Cl", "8c", 0.1312, 0.7125, 0.3767]], "relaxed_in": "r²SCAN+rVV10", "starting_structure": "a calculated one from the Materials Project"}, "ground_state": {"method": "r²SCAN+rVV10", "program": "dft", "energy_above_hull_meV_per_atom": 16, "magnetic_order": "ferromagnetic", "kind_of_order_is_decided_in_this_method": false}, "notes_on_the_results": {"notes": ["The conduction band comes within 0.02 eV of its bottom at Γ too.", "Electrons, whose edge lies at the zone-boundary point k = (0, 0.5, 0): 25.5 mₑ along a, 70 along c and 93 along b, with a harmonic mean of 46.7. Their band comes within 0.02 eV of that edge at Γ, where the gap counts as direct. Their density-of-states mass, that of one band with both spins which would hold as many carriers as all their valleys do, is 21.8 mₑ. Two bands of one spin meet at the edge, to within 5 meV. The other spin's edge lies about 0.60 eV higher.", "The gap of these bands, 0.76 eV, is well under HSE06's, 3.10, so their edges may be other states than the real ones, or have other shapes.", "The conduction band may be cerium's 4f, which r²SCAN misplaces.", "The interpolation failed our checks on a uniform k-mesh of 90 points, so these masses are from one of 216, with any finer points near the band edges.", "The remaining notes are on the crystal's structure and ground state.", "Another structure of this formula, one built by analogy with a form of DySCl, in space group P2_1/c, lies 6 meV per atom below the crystal.", "The magnetic order is undecided, since the lowest states are too close to rank with confidence."], "on_the_method": {"known_error": "We have no test on magnets or on bands as narrow as its electrons' and holes', whose masses depend strongly on the functional, and whose real carriers often hop as small polarons."}}, "run_times": {"this_property": ["r²SCAN+rVV10 single point with band energies, 11 runs (24 atoms, 64 k-points, spin-polarised): from 12 min (bands at 73 k-points) to 35 min (bands at 68 k-points) on 16 vCPUs (Intel Xeon), summing to 3.3 h.", "BoltzTraP2, band interpolation and Boltzmann transport, 2 runs (24 atoms, 32 bands): 5 s (73 irreducible k-points) and 7 s (292 irreducible k-points) on 4 vCPUs (Intel Xeon).", "Together these used 53 vCPU-hours."]}}